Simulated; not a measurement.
{"formula": "Sc3MnCo8", "space_group": "R3m", "property": "orbital make-up of the electronic states", "method": {"name": "r²SCAN, with Löwdin's projections of the states", "program": "our DFT code", "known_error": "In our tests on 61 crystals, our DFT code and VASP agreed within 0.05 eV on a centre and 1 point on a share nine times in ten, but another choice of orbitals often changes a share by 10 to 60% of itself, and typically moves a centre by 0.1 eV, or by 0.3 for an early metal's d and 0.7 for a metal's p."}, "notes": ["Our DFT code projects the states on free atoms' orbitals, made orthogonal by Löwdin's method, and our own script averages over energy, so counts and shares are approximate.", "A shell's centre is the mean energy of the middle 80% of its filled states, over all its element's atoms, and its marks are the means around their 10% and 90% points. Its count includes its share of the bonds, so a formally empty shell has one too.", "Energies are from the Fermi level, and states are counted down to −12 eV, or −17 for Sc 3d. A shell may have gaps between its marks, so its centre is a mean and needn't be a level. Weight in a distant band can pull a mark far out, and the centre too.", "Densities of states are of both spins, and are converged to about 5%, except beside narrow peaks and in dips. Those at the Fermi level are averaged over about 0.1 eV, so beside a steep edge they take in its tail.", "The rest of the states lies in shells that aren't named, such as most elements' outer s, or in no orbital, as between the atoms. Most metals' empty p shells aren't projected on, so their neighbours' counts and shares take in part of that weight.", "The d shell of Sc is wide enough to take in part of the neighbours' states, so its weight in the filled states and at the Fermi level can be too high.", "The remaining notes are on the crystal's structure and ground state.", "r²SCAN puts the magnetic metals Cr, Fe and Co too low in energy beside many of their compounds, so one that has been made can seem unstable, most of all where that element is among its competing phases.", "r²SCAN can give a metal moments that are too large, or that the real one lacks, and can choose the wrong order."], "values": {"filled_shells": {"Sc 3d": {"electrons_per_atom": 2.0, "centre_eV": -2.31, "lower_mark_eV": -4.6, "upper_mark_eV": -0.6}, "Mn 3d": {"electrons_per_atom": 5.6, "centre_eV": -2.79, "lower_mark_eV": -4.3, "upper_mark_eV": -1.4}, "Co 3d": {"electrons_per_atom": 7.8, "centre_eV": -2.65, "lower_mark_eV": -4.4, "upper_mark_eV": -1.0}}, "states_at_the_fermi_level_per_eV_per_atom": 1.06, "mean_states_per_eV_per_atom_in_ranges_from_the_fermi_level": {"−1.5 to 0 eV": 0.84, "−0.3 to 0 eV": 0.89, "0 to 0.3 eV": 0.98, "0 to 1.5 eV": 1.0}, "shares_at_the_fermi_level_percent": {"Co 3d": 77, "Sc 3d": 10, "Mn 3d": 2, "the rest": 10}, "states_at_the_fermi_level_per_eV_per_atom_of_its_element": {"Sc 3d": 0.44, "Mn 3d": 0.3, "Co 3d": 1.23}}, "structure": {"cell": {"a": 4.836, "c": 23.727}, "sites": [["Sc", "3a", 0, 0, 0], ["Sc", "3a", 0, 0, 0.1282], ["Sc", "3a", 0, 0, 0.5071], ["Mn", "3a", 0, 0, 0.6284], ["Co", "3a", 0, 0, 0.3146], ["Co", "3a", 0, 0, 0.8158], ["Co", "9b", 0.1657, 0.8343, 0.9001], ["Co", "9b", 0.1679, 0.8321, 0.3977]], "relaxed_in": "r²SCAN", "starting_structure": "a calculated one from the Alexandria database"}, "ground_state": {"method": "r²SCAN", "program": "our DFT code", "energy_above_hull_meV_per_atom": 3, "magnetic_order": "ferromagnetic"}, "notes_on_the_results": {"notes": ["Within 1.5 eV of the Fermi level the density of states, per eV and atom and averaged over about 0.1 eV, is highest (1.50) at the lower end of that range. Within 1.5 eV of the Fermi level it is lowest (0.42) at −0.60 eV."]}, "run_times": {"this_property": ["Our DFT code, r²SCAN single point with density of states (12 atoms, 9×9×9 k-mesh, 16×16×16 k-mesh for the density of states, spin-polarised): 3.6 min on 16 vCPUs (AMD EPYC)."]}}